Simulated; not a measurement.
{"formula": "InSbO4", "space_group": "P2_1/c", "property": "point defect", "of": {"defect": "interstitial In"}, "method": {"name": "r²SCAN supercell at one k-point, searched from several starting structures in PBEsol, relaxed in VASP, given its energies by single points in our DFT code, corrected for its size, and set against HSE06's band edges", "program": "VASP 6.6.1 for the supercells' structures, with our DFT code for their energies, our DFT code for the band edges and the permittivity, and pydefect 0.10.1 for the correction", "known_error": "This sort of defect wasn't checked systematically, but donors' levels deeper than 0.1 eV were 0.4 eV from measured ones on average, and anion vacancies' 0.6 eV; formation energies were 0.5 eV off for Schottky and Frenkel pairs, nearly all in halides, and a like calculation of neutral oxygen vacancies was 0.8 eV off. All those tests but the oxygen vacancies' had VASP's energies for the supercells, and not our DFT code's. The cells weren't relaxed again in our DFT code, which would usually change the energies only slightly."}, "notes": ["Charges from +3 to +1 were calculated, in a supercell of 72 atoms whose images lie 9.6 Å apart. There, at one mean-value k-point, away from Γ, VASP relaxed nine defect structures with PBEsol, and then, with r²SCAN, the best at each charge that the defect held. A relaxation stops, often at its first step in the second functional, once it is predicted to gain under 4 meV more in the first or 8 meV in the second, and that gain is counted. One that runs out of steps may have up to 50 meV left. The size correction (after Kumagai and Oba) uses a static permittivity of 9.8 to 13.0 by axis.", "The remaining notes are on the crystal's structure and ground state.", "The gap of an oxide of Zn, Cd, In or tetravalent Sn in r²SCAN is often half the real one."], "caution": "Some of these results are doubtful; see the notes after them.", "structure": {"cell": {"a": 5.754, "b": 4.802, "c": 5.691, "beta": 111.22}, "sites": [["In", "2a", 0, 0, 0], ["Sb", "2d", 0.5, 0, 0.5], ["O", "4e", 0.1712, 0.1714, 0.3686], ["O", "4e", 0.3631, 0.7141, 0.6737]], "relaxed_in": "r²SCAN", "starting_structure": "a calculated one from the Alexandria database"}, "values": {"host_band_gap_eV": 2.74, "stable_charges": [3, 2, 1, 0], "further_charges_may_be_stable": true, "transition_levels": [{"charges": "+3/+2", "above_valence_band_eV": 2.53, "below_conduction_band_eV": 0.21, "kind": "shallow donor"}, {"charges": "+2/+1", "above_valence_band_eV": 2.64, "below_conduction_band_eV": 0.1, "kind": "shallow donor"}, {"charges": "+1/0", "above_valence_band_eV": 2.71, "below_conduction_band_eV": 0.02, "kind": "shallow donor"}], "formation_energy_with_fermi_level_at_valence_band_top_eV": {"+3": -4.09, "+2": -1.56, "+1": 1.08, "0": 3.79}, "formation_energy_with_fermi_level_in_mid_gap_eV": 0.02, "growth_for_these_energies": {"favours_the_defect": "most", "chemical_potentials_from_elements_at_0_K_eV": {"In": -1.33}, "in_equilibrium_with": ["solid In₂O₃ from the Materials Project", "solid Sb₂O₃ from the Materials Project"]}, "opposite_growth": {"chemical_potentials_from_elements_at_0_K_eV": {"In": -3.64}, "in_equilibrium_with": ["O₂ gas at 1000 K and 1 bar", "solid SbO₂ from the Materials Project"], "adds_to_formation_energy_eV": 2.31}}, "ground_state": {"method": "r²SCAN", "program": "our DFT code", "energy_above_hull_meV_per_atom": 0, "magnetic_order": "none"}, "notes_on_the_results": {"notes": ["Aligned by the mean electrostatic potential, HSE06's valence-band top lies 0.88 eV below r²SCAN's, and its conduction-band bottom 0.23 eV above r²SCAN's, whose gap is 1.62 eV with the supercell's settings. These values leave out spin–orbit coupling, which hardly changes the ground state's gap. Unless it is said below, a deep level stays put while those edges move, so its depth changes by that edge's shift.", "The formation energies and levels are from single points in our DFT code with r²SCAN, at the same k-point, on the structures that VASP relaxed: the perfect cell's and the defect's at charges of +3, +2 and +1. The elements' energies are our DFT code's too, as the chemical potentials are. The structures, the spins, the orbitals that decide which states count and the band masses are VASP's. So are r²SCAN's own gap and band edges above.", "The level (+3/+2) is shallow: no deeper state of its electron was found by a search that began in PBEsol, and a hydrogen-like model with a calculated band mass of 0.24 free-electron masses binds it by roughly 0.21 eV. The level (+2/+1) is shallow: no deeper state of its electron was found by a search that began in PBEsol, and a hydrogen-like model with a calculated band mass of 0.24 free-electron masses binds it by roughly 0.095 eV. The level (+1/0) is shallow: no supercell had that charge, and a hydrogen-like model with a calculated band mass of 0.24 free-electron masses binds it by roughly 0.024 eV.", "At a charge of +3, it has 5 O at 2.00 to 2.41 Å, and one In atom has moved 1.6 Å away from it.", "From its element at 0 K, whatever else that would form, it costs 1.33 eV less.", "No run was made at a charge of 0, so a deeper state there isn't ruled out. No run was made at a negative charge, since the search stops where PBEsol shows no level of the defect's own for more electrons, so such a state isn't ruled out.", "O₂ is taken as no richer than at 1000 K and 1 bar, and all else is at 0 K. With the Fermi level less than 1.36 eV above the valence-band top its energy is below zero, so it would form until it had pushed the Fermi level back.", "The size correction reaches 2.2 eV, so the energy at a charge of +3 is less sure. Only its likeliest places were calculated, so a lower one may have been missed. Only the nearest neighbours are listed, so longer bonds may be left out. HSE06 often makes so wide a gap too narrow, by a few tenths of an eV or, in the widest, by over 2 eV, so levels may lie further from one edge or both than is given, and one just inside the true gap may be missed. The edges' error also passes into the formation energies of charged states, and of those with a shallow or localised carrier."]}, "run_times": {"this_property": ["Our DFT code, r²SCAN single point (12 atoms, 64 k-points): 11 s on 4 vCPUs (AMD EPYC).", "Our DFT code, HSE06 single point (12 atoms, 64 k-points): 28 s on 16 vCPUs (AMD EPYC).", "Our DFT code, r²SCAN single point with band energies (12 atoms, 126 k-points, bands at 4 k-points): 13 s on 4 vCPUs (AMD EPYC).", "Our DFT code, r²SCAN DFPT Γ-point phonons, permittivity and Born charges with their ground state (12 atoms, 96 k-points, further k-points of its own for the field's response): 83 s on 16 vCPUs (AMD EPYC).", "pydefect, finite-size charge corrections, 12 runs: 2 to 6 s each on 4 vCPUs, summing to 34 s.", "Our DFT code, r²SCAN single point, 4 runs (1 k-point): from 34 s (73 atoms, charged cell) to 97 s (72 atoms) on 4 vCPUs (Intel Xeon), summing to 4.0 min.", "Its runs, timed or not, include those on the perfect crystal, and any on an element, but not those behind its hull of competing phases."]}}